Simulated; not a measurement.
{"fragment": "COOH", "formula": "CHO2", "covered_by": "(EtCp)*, 3 in the cell, or 1.9 a nm²", "abbreviations": {"EtCp": "ethylcyclopentadienyl, C7H9"}, "face": "Ru(0001)", "about": "Part of a network of reactions for the thermal atomic layer deposition of Ru on itself. The slab was cut from the crystal at rev-vdW-DF2's lattice (a = 2.711, c = 4.276 Å), and is 6.4 Å thick, with its lowest 50% of atoms held. In rev-vdW-DF2's tests of this slab with Cl, CO and an adatom, a finer k-mesh than the energies' moved an energy of adsorption by up to 0.01 eV (0.5%), a wider cell (where the site was the same) by 0.01 eV (0.6%), and more held layers by 0.07 eV (3.3%), where the percentages are of those energies' mean size.", "method": "Plane-wave PAW DFT in our DFT code. rev-vdW-DF2 made the structures and vibrations, from starts that learned potentials proposed, and r²SCAN+rVV10, optB88-vdW and RPBE are single points on those structures. optB88-vdW is close kin to rev-vdW-DF2, so their agreement shows little. RPBE has no dispersion, so it binds large fragments too weakly, to the slab and to each other. A star marks what is adsorbed. Energies are electronic, with no zero-point energy unless they say so. PET-MAD ran with D3 dispersion. The slab is Ru100, with its lowest 50 atoms held, in a cell of 1.59 nm² by 25 Å, with a dipole correction. Its k-mesh is 2×2 shifted for structures and 3×3 shifted for energies, which are extrapolated from a Gaussian smearing of 0.2 eV. Each energy had a search for lower electronic states. rev-vdW-DF2's also tested for a magnet, and the other methods have spin only where it found one. In a bond or a structure the slab's atoms are marked (s) and the layer's (l), and z is from the slab's highest atom under the layer alone. Atoms count as bonded within 1.22 times the sum of their covalent radii plus 0.1 Å, and hollows of different stacking aren't told apart. Wavenumbers are with the slab held still, so by the reduced mass the stretch of a bond to one of its atoms is too low, by up to about half where that atom is much the lighter. The layer is held still too, so the stretch of a heavy atom's bond to one of its light atoms can be several times too low. The layer's copies are spectators, and whatever the equation names is added to them. Every structure has that same count, which stay whole on the slab but are arranged anew, and its energy is taken against the layer alone, as its own search arranged it, which needn't be the lowest way. What is added can squeeze the spectators into the rest of a small cell, which can cost more than on a wide face at this coverage. Only a metal atom that is added, bare or in a complex, may bond to spectators, and not if one of its ligands is their like. Any other bond to one counts as another species, and so as another step. Whether such a layer would form, or last at a process's temperature, isn't tested here.", "the_layer_alone_in_rev-vdW-DF2": {"copies_by_their_bonds": {"C to 1 Ru (×4); C to 2 Ru": 2, "C to 1 Ru (×5)": 1}}, "known_errors": ["Against 9 binding energies of H, O and small molecules on Ru, Rh and Ir, derived from measurements, the mean absolute error was 0.33 eV (29% of the mean size) in rev-vdW-DF2, 0.49 (43%) in r²SCAN+rVV10, 0.33 (29%) in optB88-vdW and 0.29 (25%) in RPBE. In rev-vdW-DF2, all of them were too strong. RPBE's error is mostly that of NH₃ and two alkanes, which it binds too weakly or not at all. In rev-vdW-DF2, 7 differences between them of over 0.2 eV (0.61 on average) were 25% off, and 100% had the right sign. So rev-vdW-DF2 missed our pass mark (0.2 eV and 25%, with differences under 50% off and 85% right in sign). Trends between faces are barely tested. No measured case had a halogen, a precursor or a large ligand, or was on Mo or a compound.", "That check is of clean faces. Among spectators only two values were checked, water's binding among O on Ru and CO's barrier to burning among O on Rh (with 0.44 of a layer, against the measured 0.5), and the mean absolute error was 0.18 eV (20% of the mean size) in rev-vdW-DF2, 0.33 (37%) in r²SCAN+rVV10, 0.18 (21%) in optB88-vdW and 0.27 (30%) in RPBE. These are too few for a pass.", "A lower arrangement may exist. A fragment that is no step's reactant has seldom had such a start.", "Of 161 random states and tops on covered faces, a search twice as long from another seed found one lower by over 0.1 eV for 29 (18%), by 1.12 eV at most, and only a higher one for 25. It found one for 1 of the 2 that had none.", "In 14 random cases with no spin in the narrower cells, VASP's r²SCAN+rVV10 gave the saddles' heights over their two ends within 0.008 eV of this program's on average (1.0% of their mean size), and 0.04 eV at worst."], "search": "The learned potential PET-MAD relaxed 56 starts, and then 32 changes to the lowest. Another learned potential relaxed the lowest again. DFT relaxed 4 of the proposed structures.", "reaction": "2 H2O(g) + CH4(g) → COOH* + 3.5 H2(g)", "its_energy_eV": {"covered": {"rev-vdW-DF2": 1.02, "r²SCAN+rVV10": 1.09, "optB88-vdW": 0.93, "RPBE": 2.17, "range": "1.24 eV, 95% of their mean size (0.16 eV without RPBE)", "signs": "agree"}, "clean": {"rev-vdW-DF2": 1.01, "r²SCAN+rVV10": 1.11, "optB88-vdW": 0.96, "RPBE": 1.88}}, "rise_from_the_clean_face_eV": {"rev-vdW-DF2": 0.01, "r²SCAN+rVV10": -0.01, "optB88-vdW": -0.03, "RPBE": 0.29, "range": "0.32 eV, of values near zero (0.04 eV without RPBE)", "signs": "too near zero to tell"}, "in_rev-vdW-DF2": {"bonded": "O to 1 Ru; C to 1 Ru", "bonded_on_the_clean_face": "O to 1 Ru; C to 1 Ru", "bonds_to_the_slab_Å": {"O1–Ru(s)": [2.19], "C2–Ru(s)": [2.02]}, "own_bonds_Å": {"O1–C2": 1.27, "C2–O3": 1.36, "O3–H4": 0.98}, "bader_charge_e": -0.51, "bader_charges_e": {"O1": -1.12, "C2": 1.15, "O3": -1.08, "H4": 0.55}, "work_function_eV": {"the_layer_alone": 3.76, "with_it": 3.79}, "wavenumbers_cm-1": "73 119 149 251 335 481 622 683 1070 1199 1407 3478", "to_the_nearest_spectators_Å": ["O1–H(l) 2.60", "O3–H(l) 2.65", "H4–H(l) 2.95"], "structure_Å": "O1 0.00 0.00 1.99; C2 -1.24 0.16 1.80; O3 -1.97 0.38 2.92; H4 -2.88 0.57 2.60; Ru(s) 0.60 0.04 -0.11; Ru(s) -2.07 0.09 -0.05; H(l) 1.47 1.08 3.85; H(l) -3.32 -1.87 2.57; H(l) -4.05 3.28 2.69"}, "notes": ["Some of the clean face's values are from a cell of another width."], "run_times": ["a search for a fragment's layers with the learned potential PET-MAD (244 atoms): 4,527 s on 16 vCPUs (AMD EPYC).", "anneals by molecular dynamics, and relaxations with a learned potential, and not DFT (148 atoms): 138 s on one shared H100.", "relaxations with a learned potential, and not DFT, 2 runs (148 to 152 atoms): 2 to 3 s each on one shared H100.", "rev-vdW-DF2 relaxation of a slab in our DFT code, 8 runs (148 to 152 atoms): 525 to 987 s each on 16 vCPUs (AMD EPYC).", "rev-vdW-DF2 single point on a slab in our DFT code, with a search for lower electronic states, 4 runs (148 to 152 atoms): 71 to 1,131 s each on 16 vCPUs (AMD EPYC).", "a search for a fragment's poses with the learned potential PET-MAD (104 atoms): 451 s on 16 vCPUs (AMD EPYC).", "a search for a fragment's poses among spectators with the learned potential PET-MAD (152 atoms): 600 s on 16 vCPUs (AMD EPYC).", "r²SCAN+rVV10 single point on a slab in our DFT code, with a search for lower electronic states, 2 runs (148 to 152 atoms): 371 to 419 s each on 16 vCPUs (AMD EPYC).", "optB88-vdW single point on a slab in our DFT code, with a search for lower electronic states, 2 runs (148 to 152 atoms): 133 to 160 s each on 16 vCPUs (AMD EPYC).", "RPBE single point on a slab in our DFT code, with a search for lower electronic states, 2 runs (148 to 152 atoms): 97 to 115 s each on 16 vCPUs (AMD EPYC).", "rev-vdW-DF2 force constants of an adsorbate by finite differences in our DFT code (152 atoms): 1,323 s on 16 vCPUs (AMD EPYC)."]}